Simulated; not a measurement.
{"formula": "Y8CoZn2", "space_group": "C2/m", "property": "altermagnetism and spin splitting", "method": {"name": "r²SCAN", "program": "dft", "known_error": "Its classing of a given order agreed with a second analysis for all 137 antiferromagnets in our tests, so it is as sure as the calculated order and structure."}, "notes": ["The remaining notes are on the crystal's structure and ground state.", "r²SCAN puts the magnetic metals Cr, Fe and Co too low in energy beside many of their compounds, so one that has been made can seem unstable, most of all where that element is among its competing phases.", "r²SCAN can give a metal moments that are too large, or that the real one lacks, and can choose the wrong order."], "structure": {"cell": {"a": 17.688, "b": 5.159, "c": 6.756, "beta": 107.89}, "sites": [["Y", "4i", 0.0895, 0, 0.4408], ["Y", "4i", 0.1625, 0, 0.9721], ["Y", "4i", 0.3014, 0, 0.6825], ["Y", "4i", 0.4724, 0, 0.2082], ["Co", "2a", 0, 0, 0], ["Zn", "4i", 0.317, 0, 0.2771]], "relaxed_in": "r²SCAN", "starting_structure": "a calculated one from the Alexandria database"}, "values": {"is_altermagnet": false, "largest_spin_moment_within_a_sphere_μB": 1.59}, "ground_state": {"method": "r²SCAN", "program": "dft", "energy_above_hull_meV_per_atom": 36, "magnetic_order": "antiferromagnetic"}, "notes_on_the_results": {"notes": ["In the calculated order, spins are parallel out to 8.50 Å, and opposed in all of the Co–Co pairs at 9.21 Å and in all at 9.68 Å. The real crystal's pattern can be another.", "It isn't an altermagnet, since a translation takes one spin's atoms to the other's, which makes the two spins' bands the same at every k-point. None of the orders that were searched is one."]}}